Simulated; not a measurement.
{"series": "On α-AlF₃(11-20), MCl₄ hands one Cl to one Al atom, and leaves with one of the surface's halogen atoms", "what_changes": "the central atom M", "about": "These values are gathered from the members' own records, and the series may have further members that aren't given here. A pair of members is compared in the methods that have both. The methods disagree on it if two put it in opposite orders, each by more than any stated margin, and it's otherwise too close to tell if one is within that margin. Signs are counted likewise. A percentage is null where the mean size is within the margin. Agreement between methods doesn't show that they're right.", "quantities": [{"quantity": "the barrier from the lowest earlier minimum on the surface to the saddle, in eV", "methods_and_checks": ["A model of a step in thermal atomic layer etching. Materials and reagents are varied systematically, so this pair needn't be a known or workable etch. A star marks what is bound to the surface. Each gas is the one written molecule, though some would condense or form dimers, as those of Al and Ga do strongly. Plane-wave PAW DFT on slabs in the DFT code, with no zero-point terms. A learned potential proposed the structures, r²SCAN+rVV10 converged them, and any other method is a single point on those. This sort missed our check against the temperatures at which chlorosilanes begin to exchange Cl for F on fluoride powders, which tests only an order. Over 14 cases, the path's highest point over the free reagent in r²SCAN+rVV10 put 16 of 22 like pairs (73%) in the measured order, where the mark was 75% and chance gives 50%. No other reagent or sort of surface was tested. Si(CH₃)₄, which doesn't react, lay above SiCl₄ on 5 of the 5 fluorides that have both values, where the mark was 5 of 6. No single step's measured barrier was found. RPBE has no dispersion term, so can put a state that dispersion binds, as it does a large adsorbed molecule, far too high. The methods' agreement is therefore also counted without it. A search with twice the effort and another seed led DFT to a highest saddle or a product over 0.1 eV lower in 8 of 28 repeated cases (by up to 1.19 eV), and to another sort of outcome in 3. On bare oxides alone, it found a lower one in 4 of 7. "], "members": [{"member": "Si", "note": "F* + SiCl₄ → Cl* + SiFCl₃. Si goes to a terminal F of the same Al atom. In r²SCAN+rVV10 this path's own products lie 0.2 eV above the saddle.", "r²SCAN+rVV10": 0.31, "HSE06-D3(BJ)": 0.35, "rev-vdW-DF2": 0.39, "RPBE": 0.68, "ωB97M-V": 0.33}, {"member": "Ti", "note": "F* + TiCl₄ → Cl* + TiFCl₃. Ti goes to a terminal F of the same Al atom. The Ti–F bond is already made at the path's start, and its forming may have a barrier. In r²SCAN+rVV10 this path's own products lie 1.5 eV above the saddle. Its own record lists a doubt. Its saddle is very loose, or another motion's.", "r²SCAN+rVV10": 0.15, "HSE06-D3(BJ)": 0.13, "rev-vdW-DF2": 0.15, "RPBE": 0.12, "ωB97M-V": 0.12}], "agreement": {"margin": 0.03, "all methods but RPBE": {"on_each_member's_sign": {"agree": 2, "disagree": 0}, "on_each_pair's_order": {"agree": 1, "disagree": 0}}, "all methods": {"on_each_member's_sign": {"agree": 2, "disagree": 0}, "on_each_pair's_order": {"agree": 1, "disagree": 0}}, "HSE06-D3(BJ) against r²SCAN+rVV10": {"on_each_member's_sign": {"agree": 2, "disagree": 0}, "on_each_pair's_order": {"agree": 1, "disagree": 0}, "mean_difference": 0.01, "mean_absolute_difference_as_percent_of_the_mean_size": 13.0, "mean_absolute_difference_in_changes_between_members_as_percent_of_their_mean_size": 37.5}, "rev-vdW-DF2 against r²SCAN+rVV10": {"on_each_member's_sign": {"agree": 2, "disagree": 0}, "on_each_pair's_order": {"agree": 1, "disagree": 0}, "mean_difference": 0.04, "mean_absolute_difference_as_percent_of_the_mean_size": 17.4, "mean_absolute_difference_in_changes_between_members_as_percent_of_their_mean_size": 50.0}, "ωB97M-V against r²SCAN+rVV10": {"on_each_member's_sign": {"agree": 2, "disagree": 0}, "on_each_pair's_order": {"agree": 1, "disagree": 0}, "mean_difference": -0.005, "mean_absolute_difference_as_percent_of_the_mean_size": 10.9, "mean_absolute_difference_in_changes_between_members_as_percent_of_their_mean_size": 31.3}, "RPBE against r²SCAN+rVV10": {"on_each_member's_sign": {"agree": 2, "disagree": 0}, "on_each_pair's_order": {"agree": 1, "disagree": 0}, "mean_difference": 0.17, "mean_absolute_difference_as_percent_of_the_mean_size": 87.0, "mean_absolute_difference_in_changes_between_members_as_percent_of_their_mean_size": 250.0}}}, {"quantity": "the largest rise on the whole way from the reactants to the products, any desorption included, in eV", "methods_and_checks": ["A model of a step in thermal atomic layer etching. Materials and reagents are varied systematically, so this pair needn't be a known or workable etch. A star marks what is bound to the surface. Each gas is the one written molecule, though some would condense or form dimers, as those of Al and Ga do strongly. Plane-wave PAW DFT on slabs in the DFT code, with no zero-point terms. A learned potential proposed the structures, r²SCAN+rVV10 converged them, and any other method is a single point on those. This sort missed our check against the temperatures at which chlorosilanes begin to exchange Cl for F on fluoride powders, which tests only an order. Over 14 cases, the path's highest point over the free reagent in r²SCAN+rVV10 put 16 of 22 like pairs (73%) in the measured order, where the mark was 75% and chance gives 50%. No other reagent or sort of surface was tested. Si(CH₃)₄, which doesn't react, lay above SiCl₄ on 5 of the 5 fluorides that have both values, where the mark was 5 of 6. No single step's measured barrier was found. RPBE has no dispersion term, so can put a state that dispersion binds, as it does a large adsorbed molecule, far too high. The methods' agreement is therefore also counted without it. A search with twice the effort and another seed led DFT to a highest saddle or a product over 0.1 eV lower in 8 of 28 repeated cases (by up to 1.19 eV), and to another sort of outcome in 3. On bare oxides alone, it found a lower one in 4 of 7. "], "members": [{"member": "Si", "note": "F* + SiCl₄ → Cl* + SiFCl₃. Si goes to a terminal F of the same Al atom. In r²SCAN+rVV10 this path's own products lie 0.2 eV above the saddle. In r²SCAN+rVV10 it is the leaving molecule's desorption (with any later settling of the surface), after the exchange, from the most strongly bound state that a separate search found, into which no path was calculated. Along the path alone it's 0.60 eV.", "r²SCAN+rVV10": 0.97, "HSE06-D3(BJ)": 0.89, "rev-vdW-DF2": 0.75, "RPBE": 1.07, "ωB97M-V": 0.94}, {"member": "Ti", "note": "F* + TiCl₄ → Cl* + TiFCl₃. Ti goes to a terminal F of the same Al atom. The Ti–F bond is already made at the path's start, and its forming may have a barrier. In r²SCAN+rVV10 this path's own products lie 1.5 eV above the saddle. Its own record lists a doubt.", "r²SCAN+rVV10": 1.9, "HSE06-D3(BJ)": 1.67, "rev-vdW-DF2": 1.42, "RPBE": 0.36, "ωB97M-V": 1.82}], "agreement": {"margin": 0.03, "all methods but RPBE": {"on_each_member's_sign": {"agree": 2, "disagree": 0}, "on_each_pair's_order": {"agree": 1, "disagree": 0}}, "all methods": {"on_each_member's_sign": {"agree": 2, "disagree": 0}, "on_each_pair's_order": {"agree": 0, "disagree": 1}}, "HSE06-D3(BJ) against r²SCAN+rVV10": {"on_each_member's_sign": {"agree": 2, "disagree": 0}, "on_each_pair's_order": {"agree": 1, "disagree": 0}, "mean_difference": -0.155, "mean_absolute_difference_as_percent_of_the_mean_size": 10.8, "mean_absolute_difference_in_changes_between_members_as_percent_of_their_mean_size": 16.1}, "rev-vdW-DF2 against r²SCAN+rVV10": {"on_each_member's_sign": {"agree": 2, "disagree": 0}, "on_each_pair's_order": {"agree": 1, "disagree": 0}, "mean_difference": -0.35, "mean_absolute_difference_as_percent_of_the_mean_size": 24.4, "mean_absolute_difference_in_changes_between_members_as_percent_of_their_mean_size": 28.0}, "ωB97M-V against r²SCAN+rVV10": {"on_each_member's_sign": {"agree": 2, "disagree": 0}, "on_each_pair's_order": {"agree": 1, "disagree": 0}, "mean_difference": -0.055, "mean_absolute_difference_as_percent_of_the_mean_size": 3.8, "mean_absolute_difference_in_changes_between_members_as_percent_of_their_mean_size": 5.4}, "RPBE against r²SCAN+rVV10": {"on_each_member's_sign": {"agree": 2, "disagree": 0}, "on_each_pair's_order": {"agree": 0, "disagree": 1}, "mean_difference": -0.72, "mean_absolute_difference_as_percent_of_the_mean_size": 57.1, "mean_absolute_difference_in_changes_between_members_as_percent_of_their_mean_size": 176.3}}}, {"quantity": "the saddle's energy from the gas, in eV", "methods_and_checks": ["A model of a step in thermal atomic layer etching. Materials and reagents are varied systematically, so this pair needn't be a known or workable etch. A star marks what is bound to the surface. Each gas is the one written molecule, though some would condense or form dimers, as those of Al and Ga do strongly. Plane-wave PAW DFT on slabs in the DFT code, with no zero-point terms. A learned potential proposed the structures, r²SCAN+rVV10 converged them, and any other method is a single point on those. This sort missed our check against the temperatures at which chlorosilanes begin to exchange Cl for F on fluoride powders, which tests only an order. Over 14 cases, the path's highest point over the free reagent in r²SCAN+rVV10 put 16 of 22 like pairs (73%) in the measured order, where the mark was 75% and chance gives 50%. No other reagent or sort of surface was tested. Si(CH₃)₄, which doesn't react, lay above SiCl₄ on 5 of the 5 fluorides that have both values, where the mark was 5 of 6. No single step's measured barrier was found. RPBE has no dispersion term, so can put a state that dispersion binds, as it does a large adsorbed molecule, far too high. The methods' agreement is therefore also counted without it. A search with twice the effort and another seed led DFT to a highest saddle or a product over 0.1 eV lower in 8 of 28 repeated cases (by up to 1.19 eV), and to another sort of outcome in 3. On bare oxides alone, it found a lower one in 4 of 7. "], "members": [{"member": "Si", "note": "F* + SiCl₄ → Cl* + SiFCl₃. Si goes to a terminal F of the same Al atom. In r²SCAN+rVV10 this path's own products lie 0.2 eV above the saddle.", "r²SCAN+rVV10": -0.48, "HSE06-D3(BJ)": -0.34, "rev-vdW-DF2": -0.18, "RPBE": 1.07, "ωB97M-V": -0.43}, {"member": "Ti", "note": "F* + TiCl₄ → Cl* + TiFCl₃. Ti goes to a terminal F of the same Al atom. The Ti–F bond is already made at the path's start, and its forming may have a barrier. In r²SCAN+rVV10 this path's own products lie 1.5 eV above the saddle. Its own record lists a doubt. Its saddle is very loose, or another motion's.", "r²SCAN+rVV10": -1.43, "HSE06-D3(BJ)": -1.36, "rev-vdW-DF2": -1.09, "RPBE": -0.12, "ωB97M-V": -1.42}], "agreement": {"margin": 0.03, "all methods but RPBE": {"on_each_member's_sign": {"agree": 2, "disagree": 0}, "on_each_pair's_order": {"agree": 1, "disagree": 0}}, "all methods": {"on_each_member's_sign": {"agree": 1, "disagree": 1}, "on_each_pair's_order": {"agree": 1, "disagree": 0}}, "HSE06-D3(BJ) against r²SCAN+rVV10": {"on_each_member's_sign": {"agree": 2, "disagree": 0}, "on_each_pair's_order": {"agree": 1, "disagree": 0}, "mean_difference": 0.105, "mean_absolute_difference_as_percent_of_the_mean_size": 11.0, "mean_absolute_difference_in_changes_between_members_as_percent_of_their_mean_size": 7.4}, "rev-vdW-DF2 against r²SCAN+rVV10": {"on_each_member's_sign": {"agree": 2, "disagree": 0}, "on_each_pair's_order": {"agree": 1, "disagree": 0}, "mean_difference": 0.32, "mean_absolute_difference_as_percent_of_the_mean_size": 33.5, "mean_absolute_difference_in_changes_between_members_as_percent_of_their_mean_size": 4.2}, "ωB97M-V against r²SCAN+rVV10": {"on_each_member's_sign": {"agree": 2, "disagree": 0}, "on_each_pair's_order": {"agree": 1, "disagree": 0}, "mean_difference": 0.03, "mean_absolute_difference_as_percent_of_the_mean_size": 3.1, "mean_absolute_difference_in_changes_between_members_as_percent_of_their_mean_size": 4.2}, "RPBE against r²SCAN+rVV10": {"on_each_member's_sign": {"agree": 1, "disagree": 1}, "on_each_pair's_order": {"agree": 1, "disagree": 0}, "mean_difference": 1.43, "mean_absolute_difference_as_percent_of_the_mean_size": 149.7, "mean_absolute_difference_in_changes_between_members_as_percent_of_their_mean_size": 25.3}}}, {"quantity": "the adsorption energy, in eV", "methods_and_checks": ["A model of a step in thermal atomic layer etching. Materials and reagents are varied systematically, so this pair needn't be a known or workable etch. A star marks what is bound to the surface. Each gas is the one written molecule, though some would condense or form dimers, as those of Al and Ga do strongly. Plane-wave PAW DFT on slabs in the DFT code, with no zero-point terms. A learned potential proposed the structures, r²SCAN+rVV10 converged them, and any other method is a single point on those. This sort missed our check against the temperatures at which chlorosilanes begin to exchange Cl for F on fluoride powders, which tests only an order. Over 14 cases, the path's highest point over the free reagent in r²SCAN+rVV10 put 16 of 22 like pairs (73%) in the measured order, where the mark was 75% and chance gives 50%. No other reagent or sort of surface was tested. Si(CH₃)₄, which doesn't react, lay above SiCl₄ on 5 of the 5 fluorides that have both values, where the mark was 5 of 6. No single step's measured barrier was found. RPBE has no dispersion term, so can put a state that dispersion binds, as it does a large adsorbed molecule, far too high. The methods' agreement is therefore also counted without it. A search with twice the effort and another seed led DFT to a highest saddle or a product over 0.1 eV lower in 8 of 28 repeated cases (by up to 1.19 eV), and to another sort of outcome in 3. On bare oxides alone, it found a lower one in 4 of 7. "], "members": [{"member": "Si", "note": "F* + SiCl₄ → Cl* + SiFCl₃.", "r²SCAN+rVV10": -0.78, "HSE06-D3(BJ)": -0.69, "rev-vdW-DF2": -0.56, "RPBE": 0.39, "ωB97M-V": -0.76}, {"member": "Ti", "note": "F* + TiCl₄ → Cl* + TiFCl₃. The gas is bound as an adduct, by its Ti to the surface's F. A ligand has all but passed to the surface. Its own record lists a doubt.", "r²SCAN+rVV10": -1.59, "HSE06-D3(BJ)": -1.49, "rev-vdW-DF2": -1.24, "RPBE": -0.24, "ωB97M-V": -1.54}], "agreement": {"margin": 0.03, "all methods but RPBE": {"on_each_member's_sign": {"agree": 2, "disagree": 0}, "on_each_pair's_order": {"agree": 1, "disagree": 0}}, "all methods": {"on_each_member's_sign": {"agree": 1, "disagree": 1}, "on_each_pair's_order": {"agree": 1, "disagree": 0}}, "HSE06-D3(BJ) against r²SCAN+rVV10": {"on_each_member's_sign": {"agree": 2, "disagree": 0}, "on_each_pair's_order": {"agree": 1, "disagree": 0}, "mean_difference": 0.095, "mean_absolute_difference_as_percent_of_the_mean_size": 8.0, "mean_absolute_difference_in_changes_between_members_as_percent_of_their_mean_size": 1.2}, "rev-vdW-DF2 against r²SCAN+rVV10": {"on_each_member's_sign": {"agree": 2, "disagree": 0}, "on_each_pair's_order": {"agree": 1, "disagree": 0}, "mean_difference": 0.285, "mean_absolute_difference_as_percent_of_the_mean_size": 24.1, "mean_absolute_difference_in_changes_between_members_as_percent_of_their_mean_size": 16.0}, "ωB97M-V against r²SCAN+rVV10": {"on_each_member's_sign": {"agree": 2, "disagree": 0}, "on_each_pair's_order": {"agree": 1, "disagree": 0}, "mean_difference": 0.035, "mean_absolute_difference_as_percent_of_the_mean_size": 3.0, "mean_absolute_difference_in_changes_between_members_as_percent_of_their_mean_size": 3.7}, "RPBE against r²SCAN+rVV10": {"on_each_member's_sign": {"agree": 1, "disagree": 1}, "on_each_pair's_order": {"agree": 1, "disagree": 0}, "mean_difference": 1.26, "mean_absolute_difference_as_percent_of_the_mean_size": 106.3, "mean_absolute_difference_in_changes_between_members_as_percent_of_their_mean_size": 22.2}}}, {"quantity": "the reaction energy, in eV", "methods_and_checks": ["A model of a step in thermal atomic layer etching. Materials and reagents are varied systematically, so this pair needn't be a known or workable etch. A star marks what is bound to the surface. Each gas is the one written molecule, though some would condense or form dimers, as those of Al and Ga do strongly. Plane-wave PAW DFT on slabs in the DFT code, with no zero-point terms. A learned potential proposed the structures, r²SCAN+rVV10 converged them, and any other method is a single point on those. This sort missed our check against the temperatures at which chlorosilanes begin to exchange Cl for F on fluoride powders, which tests only an order. Over 14 cases, the path's highest point over the free reagent in r²SCAN+rVV10 put 16 of 22 like pairs (73%) in the measured order, where the mark was 75% and chance gives 50%. No other reagent or sort of surface was tested. Si(CH₃)₄, which doesn't react, lay above SiCl₄ on 5 of the 5 fluorides that have both values, where the mark was 5 of 6. No single step's measured barrier was found. RPBE has no dispersion term, so can put a state that dispersion binds, as it does a large adsorbed molecule, far too high. The methods' agreement is therefore also counted without it. A search with twice the effort and another seed led DFT to a highest saddle or a product over 0.1 eV lower in 8 of 28 repeated cases (by up to 1.19 eV), and to another sort of outcome in 3. On bare oxides alone, it found a lower one in 4 of 7. "], "members": [{"member": "Si", "note": "F* + SiCl₄ → Cl* + SiFCl₃.", "r²SCAN+rVV10": -0.27, "HSE06-D3(BJ)": -0.25, "rev-vdW-DF2": -0.2, "RPBE": -0.09, "ωB97M-V": -0.28}, {"member": "Ti", "note": "F* + TiCl₄ → Cl* + TiFCl₃. Its own record lists a doubt.", "r²SCAN+rVV10": 0.06, "HSE06-D3(BJ)": 0.04, "rev-vdW-DF2": 0.07, "RPBE": 0.12, "ωB97M-V": 0.0}], "agreement": {"margin": 0.03, "all methods but RPBE": {"on_each_member's_sign": {"agree": 1, "disagree": 0, "too_close_to_tell": 1}, "on_each_pair's_order": {"agree": 1, "disagree": 0}}, "all methods": {"on_each_member's_sign": {"agree": 1, "disagree": 0, "too_close_to_tell": 1}, "on_each_pair's_order": {"agree": 1, "disagree": 0}}, "HSE06-D3(BJ) against r²SCAN+rVV10": {"on_each_member's_sign": {"agree": 2, "disagree": 0}, "on_each_pair's_order": {"agree": 1, "disagree": 0}, "mean_difference": 0.0, "mean_absolute_difference_as_percent_of_the_mean_size": 12.1, "mean_absolute_difference_in_changes_between_members_as_percent_of_their_mean_size": 12.1}, "rev-vdW-DF2 against r²SCAN+rVV10": {"on_each_member's_sign": {"agree": 2, "disagree": 0}, "on_each_pair's_order": {"agree": 1, "disagree": 0}, "mean_difference": 0.04, "mean_absolute_difference_as_percent_of_the_mean_size": 24.2, "mean_absolute_difference_in_changes_between_members_as_percent_of_their_mean_size": 18.2}, "ωB97M-V against r²SCAN+rVV10": {"on_each_member's_sign": {"agree": 1, "disagree": 0, "too_close_to_tell": 1}, "on_each_pair's_order": {"agree": 1, "disagree": 0}, "mean_difference": -0.035, "mean_absolute_difference_as_percent_of_the_mean_size": 21.2, "mean_absolute_difference_in_changes_between_members_as_percent_of_their_mean_size": 15.2}, "RPBE against r²SCAN+rVV10": {"on_each_member's_sign": {"agree": 2, "disagree": 0}, "on_each_pair's_order": {"agree": 1, "disagree": 0}, "mean_difference": 0.12, "mean_absolute_difference_as_percent_of_the_mean_size": 72.7, "mean_absolute_difference_in_changes_between_members_as_percent_of_their_mean_size": 36.4}}}]}